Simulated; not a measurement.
{"series": "The residual resistivity of metals with Zr on sites of the host, about 3 for each 100 of all the crystal's sites", "what_changes": "the host", "about": "These values are gathered from the members' own records, and the series may have further members that aren't given here. A pair of members is compared in the methods that have both. The methods disagree on it if two put it in opposite orders, each by more than any stated margin, and it's otherwise too close to tell if one is within that margin. Signs are counted likewise. A percentage is null where the mean size is within the margin. Agreement between methods doesn't show that they're right.", "quantities": [{"quantity": "the residual resistivity, in µΩ·cm", "methods_and_checks": ["The Kubo–Greenwood formula on plane-wave DFT in VASP, with our own extrapolation from an added scattering rate η to none, in three random supercells of about 200 sites, with their atoms at rest after relaxations by a learned potential and then PBEsol. The cells' scatter leaves a value unsure by several per cent or more, in all the methods alike, so close members' order is unsure. We didn't calculate whether a crystal would hold so much disorder. We compared about 680 of our results with about 3 defects for each 100 sites, in PBEsol, with the dilute limit by another method and program, which they needn't match exactly. In hosts with ample carriers, about 530 defects with no spin gave a median of 0.99 times that limit, with four fifths between 0.78 and 1.22 times, and all between 0.3 and 2.5. Another 70 weak scatterers, whose limit is under 5 µΩ·cm, gave 0.8 to 2.3 times, and 34 that were run with spin 0.2 to 1.9. In semimetals and other hosts with few carriers, 46 gave 0.1 to 3.3 times. That leaves out the cases that we call unresolved and ten whose guests lay in another place, and no larger amount was compared. The functionals share these errors, so their spread is no bound on them. This method narrowly passed its lab check on crystals. r²SCAN (or PBEsol, for three with moments) was off by a factor of 1.32 on average, where our limit for passing is 1.35, against the measured residual resistivities of 21 crystals with 2 to 26% of vacancies or solutes. It gave 0.6 to 1.3 times the measured value, but 3.5 times for one nitride whose perfect crystal is unstable. It put in the right order all ten pairs that differ only in amount, and whose measured values differ by over 20%. None had interstitials or exchanged atoms, and none was of NiAl, TiN, Ru, Mo, Rh or Ir."], "members": [{"member": "Cu (fcc), with 2.9 for each 100 of all its sites", "r²SCAN": 29.8, "PBEsol": 30.0, "LDA": 30.0}, {"member": "Al (fcc), with 2.9 for each 100 of all its sites", "r²SCAN": 14.8, "PBEsol": 14.5, "LDA": 14.4}, {"member": "Mo (bcc), with 3.0 for each 100 of all its sites", "r²SCAN": 4.1, "PBEsol": 3.8, "LDA": 3.6}, {"member": "Rh (fcc), with 2.9 for each 100 of all its sites", "r²SCAN": 8.5, "PBEsol": 8.5, "LDA": 8.4}, {"member": "Ru (hcp), with 3.1 for each 100 of all its sites", "r²SCAN": 13.1, "PBEsol": 13.1, "LDA": 12.9}, {"member": "Ta (bcc), with 3.0 for each 100 of all its sites", "note": "Spin–orbit coupling, which these values lack, raised the resistivity of a lone defect of their sort by 19% in our other runs.", "r²SCAN": 3.0, "PBEsol": 2.7, "LDA": 2.6}, {"member": "W (bcc), with 3.0 for each 100 of all its sites", "note": "In r²SCAN, PBEsol and LDA a higher range of η moves the value by over 20%. Spin–orbit coupling, which these values lack, raised the resistivity of a lone defect of their sort by 40% in our other runs.", "r²SCAN": 3.9, "PBEsol": 3.7, "LDA": 3.6}], "agreement": {"margin": 2.0, "all methods": {"on_each_member's_sign": {"agree": 7, "disagree": 0}, "on_each_pair's_order": {"agree": 17, "disagree": 0, "too_close_to_tell": 4}}, "PBEsol against r²SCAN": {"on_each_member's_sign": {"agree": 7, "disagree": 0}, "on_each_pair's_order": {"agree": 17, "disagree": 0, "too_close_to_tell": 4}, "mean_difference": -0.129, "mean_absolute_difference_as_percent_of_the_mean_size": 1.7, "mean_absolute_difference_in_changes_between_members_as_percent_of_their_mean_size": 2.2}, "LDA against r²SCAN": {"on_each_member's_sign": {"agree": 7, "disagree": 0}, "on_each_pair's_order": {"agree": 17, "disagree": 0, "too_close_to_tell": 4}, "mean_difference": -0.243, "mean_absolute_difference_as_percent_of_the_mean_size": 2.7, "mean_absolute_difference_in_changes_between_members_as_percent_of_their_mean_size": 2.6}}}]}